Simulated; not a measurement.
{"material": "amorphous Zr₀.₈Al₀.₂O₁.₉ on Ge", "family": "amorphous insulators on silicon, germanium and other cubic channels", "design": {"channel": "Ge", "host": "Zr", "guest": "Al", "share": 0.2, "nitrogen": 0}, "what": "one periodic stack of amorphous Zr₀.₈Al₀.₂O₁.₉ and Ge(001), with two interfaces", "formula": "Al8Zr32Ge88O92", "method": "A stack is periodic, with two abrupt interfaces on Ge(001), and has no native oxide, interlayer, hydrogen or fixed charge. The insulator has just enough extra anions to take the electrons of the faces' cut bonds. The insulator was melted and quenched between the faces by the learned potential PET-MAD, with every mass set to 25 u, under restraints that keep the channel whole, its back bonds free of anions, the anions apart and the film unpolarised. Then r²SCAN relaxed it for up to about eight steps at one k-point, with the channel's inner planes held, and lined up the two sides by the potentials at their atoms. The insulator's edges are medians over 6 cells of the glass alone, which PET-MAD quenched and r²SCAN relaxed. They are from PBE0 with 1/ε∞ of exact exchange, in one snapshot of PET-MAD's zero-point and 300 K vibrations. The channel's edges are HSE06's at r²SCAN's lattice, with the valence edge raised as spin–orbit coupling raises r²SCAN's. The code is our DFT code, but for the channel's lattice and spin–orbit shift and the glass's ε∞, which are VASP's.", "check_against_measurements": {"summary": "This method failed its check, against internal photoemission from one group on 12 channels and photoemission from seven groups on silicon. Between channels, a change in the insulator's conduction edge over the channel's valence edge was 0.68 eV off (root mean square), where 0.5 was allowed and predicting no change gives 0.70. A change of insulator was 0.69 eV off for electrons, against 0.64, and 0.87 for holes, against 0.92. Without silica, both were about twice as far off as predicting no change. Against internal photoemission, the conduction edges of insulators other than silica lay 0.5 eV too low on silicon, on average, and 0.5 eV too high on germanium. Barriers for holes were 0.7 eV too high on average, and Al₂O₃'s and HfO₂'s on silicon 0.9 to 2.3 eV too high. Nine of the alloy channels weren't compared, SiGe among them. The channel's gap, which the barrier for electrons subtracts, is unchecked, as are the density, the permittivity and the bonds.", "properties": {}}, "caveats": ["The potential feels no long-range field, and it sets where the ions near the interface end up, and so the interface's dipole. Melting eight pairs again in r²SCAN moved their mean barriers by up to 0.7 eV, and the standard errors leave that out.", "A stack has a gap if r²SCAN gives it over 0.3 eV at its one k-point. The others are averaged in, and the mean is unsound if they are the majority.", "By our own rule, a cell is partly crystallised if its cations' strongest Bragg peak is over half a perfect crystal's. Glassy ones have 0.15 to 0.4 of it, and some lie between.", "The hybrid's gaps of these glasses can miss those of real films by about 2 eV either way. Silica's is 9.9 eV against a measured 8.9 (Afanas'ev and Stesmans, 2000)."], "this_stack": {"electron_barrier_ev": 2.287, "hole_barrier_ev": 2.893, "r2scan_gap_at_one_k_point_ev": 0.911}, "mean_of_all_stacks": {"electron_barrier_ev": 2.214, "hole_barrier_ev": 2.964, "percent_with_a_gap": 90.0}, "partly_crystallised": false, "strongest_bragg_peak_of_the_cations": 0.259, "mean_atom_of_the_channel_faces": {"bonds_to_insulator_anions": 2.062, "bonds_to_insulator_cations": 0.0, "bonds_along_the_face": 0.0, "share_with_under_four_bonds": 0.0}, "largest_force_left_ev_angstrom": 0.061, "quench_ps": 14.1, "structure_from_learned_potential": {"lattice_angstrom": [[11.361, 0.0, 0.0], [0.0, 11.361, 0.0], [0.0, 0.0, 29.912]], "sites_fractional": [["Ge", 0.0367, 0.0199, 0.4828], ["Ge", 0.2497, 0.2362, 0.4672], ["Ge", 0.0336, 0.5193, 0.4755], ["Ge", 0.246, 0.7298, 0.474], ["Ge", 0.5232, 0.0187, 0.4733], ["Ge", 0.7247, 0.2315, 0.4727], ["Ge", 0.5235, 0.5166, 0.4719], ["Ge", 0.7464, 0.726, 0.4851], ["Ge", 0.135, 0.3806, 0.4258], ["Ge", 0.3838, 0.1192, 0.4235], ["Ge", 0.1292, 0.8757, 0.4309], ["Ge", 0.3857, 0.6281, 0.4253], ["Ge", 0.6257, 0.3724, 0.4246], ["Ge", 0.8819, 0.1207, 0.4338], ["Ge", 0.6372, 0.8701, 0.4326], ["Ge", 0.8828, 0.6254, 0.4314], ["Ge", 1.0, 0.2515, 0.3827], ["Ge", 0.2507, 0.9966, 0.3802], ["Ge", 0.0013, 0.7536, 0.3823], ["Ge", 0.2565, 0.5044, 0.379], ["Ge", 0.4996, 0.2515, 0.3781], ["Ge", 0.7569, 0.9994, 0.3833], ["Ge", 0.5074, 0.7573, 0.3808], ["Ge", 0.755, 0.5025, 0.3814], ["Ge", 0.125, 0.125, 0.3323], ["Ge", 0.375, 0.375, 0.3323], ["Ge", 0.125, 0.625, 0.3323], ["Ge", 0.375, 0.875, 0.3323], ["Ge", 0.625, 0.125, 0.3323], ["Ge", 0.875, 0.375, 0.3323], ["Ge", 0.625, 0.625, 0.3323], ["Ge", 0.875, 0.875, 0.3323], ["Ge", 0.0, 0.0, 0.2849], ["Ge", 0.25, 0.25, 0.2849], ["Ge", 0.0, 0.5, 0.2849], ["Ge", 0.25, 0.75, 0.2849], ["Ge", 0.5, 0.0, 0.2849], ["Ge", 0.75, 0.25, 0.2849], ["Ge", 0.5, 0.5, 0.2849], ["Ge", 0.75, 0.75, 0.2849], ["Ge", 0.125, 0.375, 0.2374], ["Ge", 0.375, 0.125, 0.2374], ["Ge", 0.125, 0.875, 0.2374], ["Ge", 0.375, 0.625, 0.2374], ["Ge", 0.625, 0.375, 0.2374], ["Ge", 0.875, 0.125, 0.2374], ["Ge", 0.625, 0.875, 0.2374], ["Ge", 0.875, 0.625, 0.2374], ["Ge", 0.0, 0.25, 0.1899], ["Ge", 0.25, 0.0, 0.1899], ["Ge", 0.0, 0.75, 0.1899], ["Ge", 0.25, 0.5, 0.1899], ["Ge", 0.5, 0.25, 0.1899], ["Ge", 0.75, 0.0, 0.1899], ["Ge", 0.5, 0.75, 0.1899], ["Ge", 0.75, 0.5, 0.1899], ["Ge", 0.125, 0.125, 0.1424], ["Ge", 0.375, 0.375, 0.1424], ["Ge", 0.125, 0.625, 0.1424], ["Ge", 0.375, 0.875, 0.1424], ["Ge", 0.625, 0.125, 0.1424], ["Ge", 0.875, 0.375, 0.1424], ["Ge", 0.625, 0.625, 0.1424], ["Ge", 0.875, 0.875, 0.1424], ["Ge", 0.999, 0.0081, 0.0907], ["Ge", 0.2444, 0.2553, 0.0929], ["Ge", 0.9964, 0.5082, 0.0954], ["Ge", 0.2541, 0.7513, 0.0934], ["Ge", 0.4941, 0.0031, 0.0896], ["Ge", 0.754, 0.2471, 0.093], ["Ge", 0.5046, 0.496, 0.0966], ["Ge", 0.7454, 0.7584, 0.0935], ["Ge", 0.1177, 0.3875, 0.0475], ["Ge", 0.3675, 0.1385, 0.0412], ["Ge", 0.1357, 0.8855, 0.0461], ["Ge", 0.3943, 0.6282, 0.0503], ["Ge", 0.6268, 0.3741, 0.0484], ["Ge", 0.8784, 0.1401, 0.0378], ["Ge", 0.6254, 0.8776, 0.0404], ["Ge", 0.8778, 0.6386, 0.0479], ["Ge", 0.9662, 0.3187, 0.9923], ["Ge", 0.2446, 0.0105, 0.9918], ["Ge", 0.9893, 0.7833, 0.0009], ["Ge", 0.2676, 0.5029, 0.008], ["Ge", 0.522, 0.2421, 0.9951], ["Ge", 0.7461, 0.0107, 0.9913], ["Ge", 0.5371, 0.7102, 0.9943], ["Ge", 0.7492, 0.5088, 0.0058], ["Al", 0.3897, 0.1606, 0.8517], ["O", 0.9652, 0.2048, 0.5575], ["Zr", 0.1659, 0.6587, 0.9162], ["O", 0.8775, 0.8894, 0.9835], ["Zr", 0.6568, 0.6063, 0.5751], ["O", 0.9533, 0.9906, 0.8734], ["O", 0.9696, 0.2817, 0.7778], ["O", 0.6453, 0.8971, 0.6933], ["O", 0.2603, 0.7916, 0.8914], ["O", 0.1907, 0.2118, 0.6111], ["O", 0.7203, 0.7082, 0.6315], ["Zr", 0.782, 0.1243, 0.6496], ["O", 0.4574, 0.9527, 0.5195], ["Zr", 0.0518, 0.0934, 0.5936], ["O", 0.2792, 0.2667, 0.8835], ["O", 0.7589, 0.3247, 0.5169], ["O", 0.3668, 0.0249, 0.6102], ["O", 0.7412, 0.5553, 0.8653], ["Zr", 0.1795, 0.6562, 0.5773], ["O", 0.5352, 0.8408, 0.8673], ["O", 0.6253, 0.1268, 0.9777], ["Zr", 0.1246, 0.0653, 0.8813], ["O", 0.2525, 0.7719, 0.7074], ["O", 0.2732, 0.7847, 0.6078], ["Zr", 0.5433, 0.8355, 0.8001], ["O", 0.5334, 0.7378, 0.5804], ["Al", 0.7545, 0.9238, 0.7363], ["O", 0.8616, 0.8202, 0.7567], ["O", 0.6339, 0.0556, 0.6185], ["O", 0.6487, 0.4142, 0.6858], ["O", 0.8496, 0.0154, 0.7041], ["O", 0.0803, 0.4496, 0.8278], ["O", 0.297, 0.0346, 0.8728], ["O", 0.7457, 0.0075, 0.9301], ["O", 0.0323, 0.5478, 0.8992], ["O", 0.4773, 0.2986, 0.7396], ["O", 0.6432, 0.1391, 0.7], ["O", 0.1417, 0.2379, 0.7228], ["O", 0.6388, 0.6069, 0.4998], ["Al", 0.3423, 0.1799, 0.6166], ["O", 0.314, 0.2705, 0.5177], ["O", 0.2288, 0.4713, 0.5692], ["O", 0.883, 0.9627, 0.6149], ["O", 0.5207, 0.275, 0.9366], ["Zr", 0.9771, 0.151, 0.7312], ["O", 0.1857, 0.5833, 0.6419], ["O", 0.0477, 0.2151, 0.8614], ["O", 0.9157, 0.5844, 0.7825], ["O", 0.357, 0.4141, 0.9733], ["Zr", 0.6042, 0.6679, 0.8903], ["O", 0.4511, 0.5954, 0.6731], ["O", 0.3988, 0.3207, 0.5998], ["O", 0.5839, 0.7072, 0.7386], ["Zr", 0.4142, 0.8571, 0.5725], ["O", 0.4697, 0.3118, 0.8395], ["O", 0.8887, 0.5617, 0.6914], ["O", 0.6461, 0.5989, 0.9736], ["O", 0.3012, 0.4116, 0.6784], ["Zr", 0.4024, 0.3922, 0.9074], ["O", 0.1286, 0.9793, 0.8171], ["O", 0.4548, 0.8601, 0.6511], ["O", 0.3674, 0.9408, 0.9668], ["O", 0.0227, 0.767, 0.9418], ["Zr", 0.8288, 0.425, 0.6604], ["Zr", 0.2214, 0.9113, 0.7654], ["Al", 0.3553, 0.3903, 0.5492], ["Al", 0.5493, 0.5858, 0.7724], ["O", 0.6235, 0.1254, 0.4944], ["O", 0.6046, 0.4439, 0.7857], ["O", 0.7951, 0.5017, 0.5964], ["Zr", 0.1237, 0.3765, 0.8874], ["O", 0.7241, 0.2235, 0.8821], ["O", 0.5058, 0.0822, 0.8834], ["Zr", 0.9696, 0.68, 0.732], ["O", 0.1251, 0.5455, 0.7322], ["O", 0.1401, 0.6253, 0.4977], ["O", 0.9309, 0.7625, 0.854], ["O", 0.7241, 0.2511, 0.7972], ["O", 0.1329, 0.1413, 0.4802], ["O", 0.2989, 0.7564, 0.5288], ["O", 0.3515, 0.1251, 0.7931], ["O", 0.6637, 0.9471, 0.7822], ["Zr", 0.8799, 0.787, 0.6093], ["Zr", 0.2646, 0.9001, 0.6607], ["O", 0.2788, 0.347, 0.7789], ["O", 0.0516, 0.317, 0.9439], ["Zr", 0.285, 0.5916, 0.704], ["Al", 0.984, 0.9554, 0.6736], ["Zr", 0.3944, 0.9039, 0.9024], ["O", 0.0887, 0.7862, 0.7733], ["O", 0.7856, 0.2747, 0.6164], ["Zr", 0.6621, 0.2875, 0.7377], ["O", 0.5414, 0.4905, 0.8882], ["O", 0.9811, 0.4619, 0.5248], ["Zr", 0.1115, 0.3918, 0.7675], ["O", 0.0745, 0.9899, 0.7236], ["O", 0.9542, 0.7969, 0.672], ["Zr", 0.1706, 0.4005, 0.6287], ["O", 0.9055, 0.066, 0.7891], ["O", 0.4825, 0.7321, 0.9395], ["O", 0.197, 0.6197, 0.9784], ["O", 0.7403, 0.7606, 0.9097], ["Zr", 0.5245, 0.0319, 0.6656], ["O", 0.4042, 0.5354, 0.7615], ["O", 0.1444, 0.0465, 0.9482], ["O", 0.5681, 0.6649, 0.8217], ["Zr", 0.8805, 0.3557, 0.5628], ["Zr", 0.8739, 0.8623, 0.9131], ["Zr", 0.4821, 0.4156, 0.6561], ["O", 0.7818, 0.7421, 0.5429], ["Zr", 0.6717, 0.3866, 0.8508], ["Zr", 0.5762, 0.7399, 0.6714], ["O", 0.8327, 0.2696, 0.7037], ["Zr", 0.9138, 0.5601, 0.8472], ["O", 0.8583, 0.3822, 0.8478], ["O", 0.9972, 0.3936, 0.6277], ["O", 0.0199, 0.7125, 0.5815], ["Zr", 0.8747, 0.2045, 0.8342], ["O", 0.9759, 0.1282, 0.6561], ["O", 0.8474, 0.4158, 0.9743], ["Al", 0.6299, 0.1305, 0.9147], ["O", 0.5525, 0.4931, 0.6045], ["O", 0.315, 0.0132, 0.7116], ["O", 0.1141, 0.9537, 0.6356], ["O", 0.4171, 0.1892, 0.6691], ["Al", 0.432, 0.3877, 0.7867], ["O", 0.449, 0.4815, 0.5203], ["O", 0.2597, 0.5042, 0.8958], ["O", 0.049, 0.9797, 0.5388], ["Zr", 0.3204, 0.197, 0.7348], ["O", 0.3767, 0.8584, 0.7866], ["Zr", 0.968, 0.8918, 0.8083]]}, "structure_after_r2scan": {"lattice_angstrom": [[11.361, 0.0, 0.0], [0.0, 11.361, 0.0], [0.0, 0.0, 29.912]], "sites_fractional": [["Ge", 0.0406, 0.023, 0.4839], ["Ge", 0.2464, 0.2313, 0.4682], ["Ge", 0.0276, 0.5099, 0.4761], ["Ge", 0.2372, 0.7245, 0.473], ["Ge", 0.5211, 0.0122, 0.4749], ["Ge", 0.7188, 0.2263, 0.4723], ["Ge", 0.5193, 0.5078, 0.4728], ["Ge", 0.741, 0.7218, 0.4849], ["Ge", 0.13, 0.3731, 0.4263], ["Ge", 0.3802, 0.1139, 0.425], ["Ge", 0.1262, 0.8759, 0.4312], ["Ge", 0.3802, 0.6213, 0.4269], ["Ge", 0.6212, 0.3662, 0.4241], ["Ge", 0.8824, 0.1205, 0.4352], ["Ge", 0.6352, 0.8679, 0.433], ["Ge", 0.8799, 0.6211, 0.4326], ["Ge", 0.9967, 0.2483, 0.3817], ["Ge", 0.2492, 0.9943, 0.3795], ["Ge", 0.9986, 0.7508, 0.3822], ["Ge", 0.2523, 0.499, 0.3791], ["Ge", 0.4946, 0.2466, 0.3777], ["Ge", 0.7567, 0.9979, 0.3833], ["Ge", 0.5043, 0.7531, 0.3812], ["Ge", 0.7514, 0.5, 0.3813], ["Ge", 0.125, 0.125, 0.3323], ["Ge", 0.375, 0.375, 0.3323], ["Ge", 0.125, 0.625, 0.3323], ["Ge", 0.375, 0.875, 0.3323], ["Ge", 0.625, 0.125, 0.3323], ["Ge", 0.875, 0.375, 0.3323], ["Ge", 0.625, 0.625, 0.3323], ["Ge", 0.875, 0.875, 0.3323], ["Ge", 0.0, 0.0, 0.2849], ["Ge", 0.25, 0.25, 0.2849], ["Ge", 0.0, 0.5, 0.2849], ["Ge", 0.25, 0.75, 0.2849], ["Ge", 0.5, 0.0, 0.2849], ["Ge", 0.75, 0.25, 0.2849], ["Ge", 0.5, 0.5, 0.2849], ["Ge", 0.75, 0.75, 0.2849], ["Ge", 0.125, 0.375, 0.2374], ["Ge", 0.375, 0.125, 0.2374], ["Ge", 0.125, 0.875, 0.2374], ["Ge", 0.375, 0.625, 0.2374], ["Ge", 0.625, 0.375, 0.2374], ["Ge", 0.875, 0.125, 0.2374], ["Ge", 0.625, 0.875, 0.2374], ["Ge", 0.875, 0.625, 0.2374], ["Ge", 0.0, 0.25, 0.1899], ["Ge", 0.25, 0.0, 0.1899], ["Ge", 0.0, 0.75, 0.1899], ["Ge", 0.25, 0.5, 0.1899], ["Ge", 0.5, 0.25, 0.1899], ["Ge", 0.75, 0.0, 0.1899], ["Ge", 0.5, 0.75, 0.1899], ["Ge", 0.75, 0.5, 0.1899], ["Ge", 0.125, 0.125, 0.1424], ["Ge", 0.375, 0.375, 0.1424], ["Ge", 0.125, 0.625, 0.1424], ["Ge", 0.375, 0.875, 0.1424], ["Ge", 0.625, 0.125, 0.1424], ["Ge", 0.875, 0.375, 0.1424], ["Ge", 0.625, 0.625, 0.1424], ["Ge", 0.875, 0.875, 0.1424], ["Ge", 0.9975, 0.0069, 0.0911], ["Ge", 0.2437, 0.2533, 0.0936], ["Ge", 0.9966, 0.507, 0.0965], ["Ge", 0.2524, 0.7512, 0.0938], ["Ge", 0.4914, 0.0007, 0.0897], ["Ge", 0.7519, 0.2459, 0.0936], ["Ge", 0.5012, 0.4976, 0.0971], ["Ge", 0.744, 0.7582, 0.094], ["Ge", 0.1139, 0.3825, 0.0487], ["Ge", 0.3595, 0.1318, 0.0411], ["Ge", 0.1283, 0.8789, 0.0457], ["Ge", 0.3866, 0.6248, 0.0496], ["Ge", 0.6187, 0.369, 0.0499], ["Ge", 0.8722, 0.1342, 0.0381], ["Ge", 0.6192, 0.8722, 0.0404], ["Ge", 0.8734, 0.6334, 0.0494], ["Ge", 0.9609, 0.3118, 0.9953], ["Ge", 0.2364, 0.0019, 0.9915], ["Ge", 0.9782, 0.7773, 0.0019], ["Ge", 0.2594, 0.4974, 0.0087], ["Ge", 0.5126, 0.2371, 0.9971], ["Ge", 0.7374, 0.0057, 0.9929], ["Ge", 0.5319, 0.7033, 0.9946], ["Ge", 0.7433, 0.5022, 0.0095], ["Al", 0.3749, 0.1488, 0.8522], ["O", 0.941, 0.1888, 0.5571], ["Zr", 0.1499, 0.6462, 0.9168], ["O", 0.8653, 0.8809, 0.9846], ["Zr", 0.6298, 0.583, 0.572], ["O", 0.9362, 0.9757, 0.8741], ["O", 0.9505, 0.2658, 0.778], ["O", 0.6285, 0.8784, 0.6885], ["O", 0.2445, 0.7817, 0.8942], ["O", 0.1742, 0.2021, 0.6089], ["O", 0.7017, 0.6853, 0.6309], ["Zr", 0.7638, 0.109, 0.6476], ["O", 0.46, 0.942, 0.522], ["Zr", 0.0367, 0.0829, 0.5921], ["O", 0.2652, 0.2553, 0.8841], ["O", 0.7474, 0.3264, 0.5154], ["O", 0.3465, 0.014, 0.6095], ["O", 0.7233, 0.5457, 0.8637], ["Zr", 0.1627, 0.6498, 0.5751], ["O", 0.515, 0.828, 0.8646], ["O", 0.6166, 0.1225, 0.98], ["Zr", 0.1068, 0.0489, 0.8811], ["O", 0.2259, 0.7598, 0.7058], ["O", 0.2545, 0.776, 0.6067], ["Zr", 0.518, 0.8207, 0.7966], ["O", 0.5135, 0.7191, 0.5855], ["Al", 0.7313, 0.9059, 0.7333], ["O", 0.8366, 0.8059, 0.757], ["O", 0.6126, 0.0444, 0.6167], ["O", 0.6312, 0.3993, 0.6874], ["O", 0.8277, 0.0019, 0.7036], ["O", 0.0637, 0.4345, 0.8271], ["O", 0.2804, 0.0224, 0.872], ["O", 0.7311, 0.998, 0.932], ["O", 0.0165, 0.5342, 0.8988], ["O", 0.4582, 0.2891, 0.7377], ["O", 0.6234, 0.1235, 0.6989], ["O", 0.1228, 0.2168, 0.7251], ["O", 0.6344, 0.6032, 0.4965], ["Al", 0.3247, 0.1688, 0.616], ["O", 0.3323, 0.2953, 0.5092], ["O", 0.2296, 0.4694, 0.5686], ["O", 0.857, 0.9459, 0.6161], ["O", 0.5054, 0.2642, 0.9384], ["Zr", 0.9566, 0.1343, 0.7307], ["O", 0.1654, 0.5726, 0.6405], ["O", 0.0298, 0.2006, 0.8631], ["O", 0.8932, 0.5726, 0.7823], ["O", 0.3475, 0.4069, 0.9743], ["Zr", 0.5869, 0.658, 0.8875], ["O", 0.4268, 0.5776, 0.6742], ["O", 0.3846, 0.3088, 0.6003], ["O", 0.5585, 0.6948, 0.7359], ["Zr", 0.4008, 0.8464, 0.5726], ["O", 0.4535, 0.3011, 0.8398], ["O", 0.8709, 0.5412, 0.6918], ["O", 0.6396, 0.5908, 0.9774], ["O", 0.2742, 0.3964, 0.6779], ["Zr", 0.3863, 0.3809, 0.9078], ["O", 0.1088, 0.9629, 0.8166], ["O", 0.4317, 0.8486, 0.651], ["O", 0.3595, 0.9333, 0.9667], ["O", 0.0056, 0.7533, 0.9432], ["Zr", 0.8054, 0.4108, 0.6588], ["Zr", 0.1961, 0.8918, 0.7639], ["Al", 0.3612, 0.3939, 0.5511], ["Al", 0.5276, 0.5725, 0.77], ["O", 0.6186, 0.1222, 0.4957], ["O", 0.5845, 0.4318, 0.7851], ["O", 0.7755, 0.4871, 0.594], ["Zr", 0.1067, 0.3638, 0.8874], ["O", 0.7052, 0.2136, 0.8824], ["O", 0.4886, 0.071, 0.8861], ["Zr", 0.9469, 0.6654, 0.7308], ["O", 0.1046, 0.5316, 0.7326], ["O", 0.1304, 0.6212, 0.4979], ["O", 0.9115, 0.7494, 0.8547], ["O", 0.7063, 0.2421, 0.7974], ["O", 0.1491, 0.1331, 0.4965], ["O", 0.2889, 0.7512, 0.5283], ["O", 0.3452, 0.1147, 0.7934], ["O", 0.634, 0.9347, 0.7769], ["Zr", 0.8552, 0.7695, 0.6078], ["Zr", 0.2421, 0.8898, 0.6596], ["O", 0.2602, 0.3304, 0.779], ["O", 0.0434, 0.3082, 0.9461], ["Zr", 0.2586, 0.5801, 0.7018], ["Al", 0.9598, 0.9394, 0.6716], ["Zr", 0.3809, 0.8948, 0.902], ["O", 0.0638, 0.769, 0.7733], ["O", 0.7707, 0.2612, 0.6156], ["Zr", 0.6448, 0.2708, 0.7372], ["O", 0.5248, 0.4803, 0.8886], ["O", 0.9827, 0.4485, 0.5264], ["Zr", 0.0931, 0.3752, 0.7667], ["O", 0.0498, 0.9717, 0.7226], ["O", 0.93, 0.781, 0.672], ["Zr", 0.1547, 0.392, 0.6251], ["O", 0.8847, 0.0517, 0.7898], ["O", 0.4755, 0.7232, 0.9401], ["O", 0.1825, 0.6103, 0.9791], ["O", 0.7205, 0.7506, 0.9105], ["Zr", 0.5068, 0.0179, 0.6641], ["O", 0.3822, 0.5211, 0.7615], ["O", 0.134, 0.0351, 0.9481], ["O", 0.5479, 0.6518, 0.8193], ["Zr", 0.869, 0.3469, 0.5618], ["Zr", 0.8562, 0.8493, 0.9141], ["Zr", 0.46, 0.3983, 0.6598], ["O", 0.7637, 0.7338, 0.5438], ["Zr", 0.6539, 0.3764, 0.8497], ["Zr", 0.5538, 0.7226, 0.6671], ["O", 0.8135, 0.2551, 0.7032], ["Zr", 0.8965, 0.5483, 0.8467], ["O", 0.8411, 0.3708, 0.8489], ["O", 0.9818, 0.3829, 0.6261], ["O", 0.0017, 0.6995, 0.582], ["Zr", 0.8567, 0.1931, 0.8343], ["O", 0.957, 0.1131, 0.655], ["O", 0.8416, 0.408, 0.9786], ["Al", 0.6129, 0.1237, 0.9166], ["O", 0.5392, 0.4782, 0.6107], ["O", 0.2909, 0.9983, 0.7124], ["O", 0.091, 0.9399, 0.6341], ["O", 0.3962, 0.1756, 0.6689], ["Al", 0.4127, 0.3747, 0.7862], ["O", 0.4748, 0.4845, 0.5293], ["O", 0.2434, 0.4914, 0.8976], ["O", 0.0304, 0.9672, 0.5383], ["Zr", 0.3029, 0.1805, 0.7353], ["O", 0.3493, 0.8397, 0.7867], ["Zr", 0.9455, 0.8776, 0.8079]]}, "definitions": "The barrier for holes is the channel's valence edge less the insulator's, and that for electrons is the insulator's conduction edge less the channel's. By our own rule, the glass's valence edge passes over one filled level for every 20 anions, which in oxides usually puts it 0.2 to 0.7 eV under the highest, and with nitrogen can put it further. Its conduction edge passes over up to as many empty levels that are spread over fewer than ten atoms.", "run_times": ["r²SCAN and HSE06 on the channel's crystal in our DFT code (8 atoms): 44 s on 16 vCPUs (Intel Xeon).", "melt, quench and vibrations of the glass with PET-MAD, 6 runs (116 atoms): 927 to 3,151 s each on 4 vCPUs (AMD EPYC, Intel Xeon).", "r²SCAN relaxation of the glass in our DFT code, 6 runs (116 atoms): 116 to 660 s each on 16 vCPUs (AMD EPYC, Intel Xeon).", "levels of the glass in our DFT code, once with HSE06 and twice with dielectric-dependent PBE0, 6 runs (116 atoms): 345 to 671 s each on 16 vCPUs (AMD EPYC, Intel Xeon).", "melt and quench of the insulator on the channel with PET-MAD, 10 runs (220 atoms): 418 to 1,483 s each on 16 vCPUs (AMD EPYC, Intel Xeon).", "r²SCAN relaxation of the stack in our DFT code, 10 runs (220 atoms): 241 to 523 s each on 16 vCPUs (Intel Xeon)."]}